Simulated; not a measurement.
{"formula": "AgInTe2", "space_group": "I-42d", "property": "relaxed structure and ground state", "method": {"name": "r²SCAN", "program": "VASP 6.6.1", "in_general": "The crystal is relaxed with density functional theory in VASP, a plane-wave PAW code, using r²SCAN, a meta-GGA functional, with spin. DFT starts from a learned potential's guess (PET-MAD or PET-OMat) where that lies near the starting structure, and from the starting structure too where the guess goes far. A few collinear magnetic orders are tried wherever a moment survives, and the relaxation keeps the starting symmetry unless such an order lowers it. All this is at 0 K, for perfectly ordered crystals, without zero-point energy, spin–orbit coupling, a Hubbard U or long-range dispersion forces. VASP gives the energies, forces and stresses, and our own optimiser moves the atoms and the cell, with the stress corrected for the finite cutoff.", "caveats": ["Spin–orbit coupling, which is left out, may narrow or close this gap. In our tests on 257 tellurides, pooled over methods from PBE and r²SCAN to hybrids and G₀W₀, it took 0.2 eV off the gap in the median, and up to 0.6."]}, "structure": {"cell": {"a": 6.516, "c": 12.839}, "sites": [["Ag", "4a", 0, 0, 0], ["In", "4b", 0, 0, 0.5], ["Te", "8d", 0.2469, 0.25, 0.125]], "relaxed_in": "r²SCAN", "starting_structure": "a measured one from the Crystallography Open Database", "before_relaxation": {"space_group": "I-42d", "cell": {"a": 6.467, "c": 12.633}, "sites": [["Ag", "4a", 0, 0, 0], ["In", "4b", 0, 0, 0.5], ["Te", "8d", 0.2618, 0.25, 0.125]]}}, "values": {"volume_Å3_per_atom": 34.07, "density_g_per_cm3": 5.82, "formation_energy_eV_per_atom": -0.377, "cohesive_energy_eV_per_atom": 2.83, "band_gap_eV": 0.54, "least_direct_gap_eV": 0.54, "magnetic_order": "none"}, "measured": ["Measured at an unlisted temperature: a = 6.467 Å and c = 12.633 Å (Kasiviswanathan et al., Journal of Materials Science Letters, 1986; COD 1509412). The relaxed volume is 3.2% larger. In the measured cell, the relaxed fractional coordinates put every atom within 0.10 Å of its measured place."], "notes_on_the_results": {"notes": ["Relaxed AgInTe₂: space group I-42d, 8 atoms in the primitive cell, 34.07 Å³ per atom, 5.82 g/cm³", "Neighbours: Ag has 4 Te at 2.80 Å [AgTe₄ tetrahedron]. In has 4 Te at 2.82 Å [InTe₄ tetrahedron]. Te has 2 Ag at 2.80 Å and 2 In at 2.82 Å.", "Formation energy: −0.377 eV per atom, from fcc Ag (space group Fm-3m), tetragonal In (space group I4/mmm) and trigonal Te (space group P3_121).", "Magnetism: no moments survive from a start with parallel spins.", "Band gap (r²SCAN): 0.54 eV, direct, at Γ. Spin–orbit coupling, which is left out, may narrow or close this gap. In our tests on 257 tellurides, pooled over methods from PBE and r²SCAN to hybrids and G₀W₀, it took 0.2 eV off the gap in the median, and up to 0.6."]}, "run_times": {"this_calculation": ["VASP, r²SCAN single point, 3 runs (8 atoms): from 2.3 min (16 k-points, spin-polarised, light settings) to 3.7 min (128 k-points) on 4 vCPUs (AMD EPYC), summing to 8.5 min.", "The learned potential PET-OMat, finite-difference Hessian to precondition DFT's relaxation (8 atoms): 9 s on 4 vCPUs (AMD EPYC).", "VASP, r²SCAN relaxation (8 atoms, 32 k-points, 3 steps): 7.5 min on 4 vCPUs (AMD EPYC).", "VASP, r²SCAN single point with band energies (8 atoms, 75 k-points, bands at 64 k-points): 12 min on 4 vCPUs (AMD EPYC).", "Together these used 1.9 vCPU-hours."]}}